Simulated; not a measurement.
{"formula": "BaLaCuTe2S", "space_group": "Cmcm", "property": "band gap under pressure", "method": {"name": "r²SCAN+rVV10, from cells of slightly less and more volume with the shape and atoms relaxed, at 0 K", "program": "dft", "known_error": "In our tests of r²SCAN on nine mostly stiff crystals without moments, the gap's dE/d ln V was on average 1.0 eV from the measured one and its dE/dP 7 meV per GPa, though a soft crystal's error per GPa can be many times that."}, "notes": ["The slopes leave out spin–orbit coupling, which can change them.", "The remaining notes are on the crystal's structure and ground state.", "r²SCAN+rVV10 puts Cu's and Ag's filled d levels too high, so such a compound's gap is typically 0.6 to 1.1 eV too narrow, and can close.", "With spin–orbit coupling a gap in r²SCAN+rVV10 is usually too narrow, so it needn't be nearer the real one than the gap without."], "caution": "Some of these results are doubtful; see the notes after them.", "values": {"gap_slope_with_pressure_meV_per_GPa": -61.7, "gap_slope_with_log_volume_eV": 2.89, "least_direct_gap_slope_with_log_volume_eV": 1.18, "hydrostatic_bulk_modulus_GPa": 46.8}, "structure": {"cell": {"a": 4.382, "b": 14.683, "c": 10.999}, "sites": [["Ba", "4c", 0, 0.2811, 0.25], ["La", "4a", 0, 0, 0], ["Cu", "4c", 0, 0.5289, 0.25], ["Te", "8f", 0, 0.3527, 0.5702], ["S", "4c", 0, 0.9428, 0.25]], "relaxed_in": "r²SCAN+rVV10", "starting_structure": "a calculated one from the Open Quantum Materials Database"}, "ground_state": {"method": "r²SCAN+rVV10", "program": "dft", "energy_above_hull_meV_per_atom": 43, "band_gap_eV": 0.94, "band_gap_with_spin_orbit_eV": 0.84, "magnetic_order": "none"}, "notes_on_the_results": {"notes": ["With 2% less and more volume (steps of 0.02 in ln V), and the shape and atoms relaxed, the pressure changes by +0.98 and −0.89 GPa, which is a bulk modulus of 46.8 GPa. Each 1% of volume changes a by 0.37%, b by 0.38% and c by 0.24%.", "The r²SCAN+rVV10 gap changes by −59 meV when squeezed and by +57 meV when stretched, so dE/d ln V is 2.89 eV and dE/dP is −61.7 meV per GPa.", "The least direct gap changes by −24 meV when squeezed and by +23 meV when stretched, so its dE/d ln V is 1.18 eV and its dE/dP is −25.3 meV per GPa.", "Its elastic constants didn't settle whether the structure is mechanically stable, and these results are for it with its symmetry kept."]}, "run_times": {"this_property": ["r²SCAN+rVV10 relaxation in a fixed cell, 6 runs (12 atoms, 120 k-points): from 8 s (2 steps) to 18 s (4 steps) on 16 vCPUs (AMD EPYC), summing to 75 s.", "r²SCAN+rVV10 single point with band energies, 3 runs (12 atoms, bands at 55 k-points): from 6 s (80 k-points) to 7 s (24 k-points) on 16 vCPUs (AMD EPYC), summing to 20 s.", "Together these used 25 vCPU-minutes."]}}